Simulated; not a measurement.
{"formula": "TaCoZn", "space_group": "Cmcm", "property": "relaxed structure and formation energy", "method": {"name": "r²SCAN", "program": "dft", "known_error": "On alloys and other crystals with few anions or none in our tests, it missed measured formation enthalpies by 0.05 eV per atom and volumes by 1.5% on average. Its competing phases and elements may have used any of our builds. Put on one zero, their energies agreed within 0.13 meV per atom in nine of ten, but about one magnetic run in fifty ended in another state."}, "notes": ["A learned potential took the relaxation's first steps, and DFT finished it. No distortion of lower symmetry was looked for, except any that an order of spins or orbitals brings, so the crystal may be unstable against one.", "The values with spin–orbit coupling rest on a further run, with no atom moved. All the others leave it out.", "The hull is built from a list of measured and predicted phases of these elements, in the same method. Most of those were relaxed by a learned potential and then loosely by DFT, which in a few left the potential's cell as it was.", "In our tests the cohesive energies of 22 transition metals missed by 0.4 eV per atom on average, and a compound carries its elements' errors in proportion.", "The states at the Fermi level are averaged over about 0.1 eV.", "The formation energy is relative to bcc Ta, ferromagnetic fcc Co (lower in r²SCAN than its usual form) and hcp Zn.", "Our list of phases has no other structure of this formula, so none was compared.", "r²SCAN puts the magnetic metals Cr, Fe and Co too low in energy beside many of their compounds, so one that has been made can seem unstable, most of all where that element is among its competing phases. In our tests, the formation energies of CoSb, Co₂P, Zr₂Co, HfCo₂, FeGe, FeSi and Cr₃Si lay about 0.1 to 0.2 eV per atom above measured ones, but those of Pt's alloys with Cr or Fe (CrPt₃, FePt, FePt₃ and Fe₃Pt) lay about as far below."], "structure": {"cell": {"a": 3.994, "b": 8.391, "c": 4.9}, "sites": [["Ta", "4c", 0, 0.2967, 0.25], ["Co", "4c", 0, 0.6099, 0.25], ["Zn", "4a", 0, 0, 0]], "relaxed_in": "r²SCAN", "before_relaxation": {"source": "a calculated one from the Alexandria database", "space_group": "Cmcm", "cell": {"a": 4.036, "b": 8.43, "c": 4.968}, "sites": [["Ta", "4c", 0, 0.2968, 0.25], ["Co", "4c", 0, 0.6131, 0.25], ["Zn", "4a", 0, 0, 0]]}}, "values": {"formation_energy_eV_per_atom": -0.124, "energy_above_hull_meV_per_atom": 72, "cohesive_energy_eV_per_atom": 4.84, "band_gap_eV": 0.0, "states_at_fermi_level_per_eV_per_atom": 0.58, "unenhanced_sommerfeld_coefficient_mJ_per_K2_per_mol_of_atoms": 1.36, "density_g_per_cm3": 12.35, "volume_Å3_per_atom": 13.68, "magnetic_order": "none", "formation_energy_with_spin_orbit_eV_per_atom": -0.127, "band_gap_with_spin_orbit_eV": 0.0, "states_at_fermi_level_with_spin_orbit_per_eV_per_atom": 0.58, "dimensions_of_bonding": 3, "is_polar": false, "nearest_neighbours_Å": {"Zn–Zn": 2.45, "Co–Zn": 2.52, "Ta–Co": 2.54}, "neighbours": {"Ta": "5 Co (2 at 2.54, 2 at 2.57 and 1 at 2.63 Å), 6 Zn (2 at 2.77 and 4 at 2.90 Å) and 4 Ta at 3.26 Å", "Co": "4 Zn at 2.52 Å and 5 Ta (2 at 2.54, 2 at 2.57 and 1 at 2.63 Å)", "Zn": "2 Zn at 2.45 Å, 4 Co at 2.52 Å and 6 Ta (2 at 2.77 and 4 at 2.90 Å)"}, "shortest_distances_of_other_pairs_Å": {"Co–Co": 3.07}, "lowest_mixture_of_other_formulas": [{"formula": "TaCo2Zn", "space_group": "Fm-3m", "share_of_atoms": 0.444, "formation_energy_eV_per_atom": -0.216, "structure_is_from": "the Materials Project"}, {"formula": "TaZn2", "space_group": "P6_3/mmc", "share_of_atoms": 0.333, "formation_energy_eV_per_atom": -0.16, "structure_is_from": "the Materials Project"}, {"formula": "TaCo", "space_group": "Pm-3m", "share_of_atoms": 0.222, "formation_energy_eV_per_atom": -0.207, "structure_is_from": "the Materials Project"}], "energy_above_that_mixture_meV_per_atom": 72}, "notes_on_the_results": {"notes": ["No state is clearly lower than this one, of those found from ten collinear starts."]}, "run_times": {"relaxation_and_ground_state": ["The learned potential PET-OMat, first guess at the structure, which DFT may not use (6 atoms): 11 s on 4 vCPUs (AMD EPYC).", "r²SCAN single point, 10 runs (6 atoms): from 6 s (640 k-points, light settings) to 24 s (560 k-points, spin-polarised, light settings) on 4 vCPUs (AMD EPYC), summing to 2.2 min.", "r²SCAN single point, 8 runs (12 atoms, spin-polarised): from 10 s (280 k-points, light settings) to 40 s (378 k-points, light settings) on 16 vCPUs (AMD EPYC), summing to 2.6 min.", "r²SCAN relaxation (6 atoms, 480 k-points, 7 steps): 22 s on 4 vCPUs (AMD EPYC).", "r²SCAN relaxation, 2 runs: 13 s (6 atoms, 1,080 k-points, 5 steps) and 28 s (12 atoms, 540 k-points, spin-polarised, 4 steps) on 16 vCPUs (AMD EPYC).", "r²SCAN single point with band energies (6 atoms, 560 k-points, bands at 430 k-points): 7 s on 16 vCPUs (AMD EPYC).", "r²SCAN single point with density of states (6 atoms, 300 k-points, 2,400-point k-mesh for the density of states): 15 s on 4 vCPUs (AMD EPYC).", "r²SCAN+SOC single point with density of states (6 atoms, 300 k-points, 2,400-point k-mesh for the density of states): 20 s on 16 vCPUs (AMD EPYC).", "Together these used 71 vCPU-minutes."]}}